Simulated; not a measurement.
{"material": "amorphous SiO₂/largely crystalline HfO₂ with an oxide layer of 75% Nb and 25% Y", "family": "dipole layers between amorphous silica and largely crystalline hafnia", "design": {"dopant": "Y", "codopant": "Nb", "share": 75}, "added_cations_1e14_per_cm2": {"Nb": 5.44, "Y": 1.81}, "method": "Learned potentials made this structure. NEP89 quenched the two films, and PET-MAD relaxed them, and then, with every mass set to 25 u, melted the middle of the stack at 5000 K, held it at 3200 K for 4.5 ps, cooled it to 1400 K in 9 ps and then to 100 K, and relaxed it. r²SCAN at 500 eV (PAW, Γ point, dipole correction) then relaxed it for up to 12 steps, towards 0.12 eV/Å. Atoms tagged 0 stayed where the potentials put them, and those tagged 2 moved as one body. The undoped stacks' and crystalline oxides' values were calculated beforehand in the DFT code, with the same PAW files. A threshold shift is the vacuum step of a blank, which is the same stack with a layer of HfO₂, less this stack's.", "check_against_measurements": "This method missed its check: for six elements, differences between mean shifts were 0.32 V off, where 0.25 was allowed and predicting no change gives 0.44. That supports a large change's direction, and not its size. The other quantities are unchecked. No measured shift was compared for Nb. Measured with Y alone, in other stacks: −0.14 V for 0.1 nm of its oxide, and −0.22 V for 0.7 nm (Zheng et al., IEEE Transactions on Electron Devices, 2022).", "limits": "There is no silicon channel, gate metal or fixed charge, and the layer was put at the interface by hand. The potentials have no explicit long-range electrostatics. PET-MAD's energies favour large dipoles more than r²SCAN's do, so it probably exaggerates differences between layers. The slab's free faces can set its gap. The melt's height is fixed by an assumed volume for each oxide, which the added thickness mostly repeats.", "note": "This is one small glass. Its step scatters from glass to glass by 0.6 to 1.2 V, depending on the layer, so only the mean of many is a prediction. A state's shares are as the DFT code divides it among the atoms, and another division would give other shares.", "zero_of_the_shifts": "The blank only adds HfO₂ to HfO₂, which should shift nothing, yet its vacuum step lies 0.26 ± 0.05 V from that of the stack with no layer, for an unknown cause. So the zero of these shifts is unsure by about that much, and those from the blank were mostly more negative than the measured ones. This layer's mean shift is negative from the blank and positive from the stack with no layer, so the calculation doesn't show which way it moves a threshold.", "threshold_shift_of_all_cells_V": {"mean": -0.268, "standard_error": 0.062, "cells": 126, "mean_from_the_stack_with_no_layer": 0.007}, "r2SCAN": {"vacuum_step_hafnia_less_silica_eV": -1.548, "slab_gap_eV": 3.306, "highest_filled_state_shares": {"Si": 0.0, "O": 0.95, "Hf": 0.05, "Nb": 0.0, "Y": 0.0}, "lowest_empty_state_shares": {"Si": 0.01, "O": 0.31, "Hf": 0.05, "Nb": 0.63, "Y": 0.0}, "threshold_shift_V": -0.078, "largest_force_left_eV_per_angstrom": 0.042, "dopants": {"Nb": {"effective_coordination_number": 4.41, "oxygen_bond_angstrom": 1.909, "share_of_its_oxygens_on_Si": 0.37, "share_of_its_oxygens_on_Hf": 0.56}, "Y": {"effective_coordination_number": 4.54, "oxygen_bond_angstrom": 2.213, "share_of_its_oxygens_on_Si": 0.56, "share_of_its_oxygens_on_Hf": 0.33}}, "Si_O_Si_bridges": 39, "oxygens_on_one_Si": 18, "O_O_bonds": 0}, "structure_from_the_learned_potentials": {"cell_angstrom": [10.5, 10.5, 30.0], "elements": "Si Si O O Si O O Si O Si Si Si O O O O Si Si O O O O Si O O O O O Si O Si O O O O O Si O Si O Si O O O O O O O O O Si O Si Si Si Si O Si O O O O O Si Si O O O O O O Si O O O O O O Hf O O O O O Hf O O Hf O Hf O O Hf O O O Hf Hf O Hf Hf O O Hf O O O O Hf Hf O Hf Hf Hf O O O O Hf O O O O O O O Hf O Hf Hf O O Hf O O O O Hf Hf Hf O Hf O O Nb O O Nb O O O O O Nb O O O O O O O Y O Nb Nb Y O O O Nb", "tags": "10011110111001011101001010100101101010011100011111101000111000010011101011221221211222222111112112122221121222212121111222111111212221212121112211111111111111111111111111", "positions_angstrom": [[6.046, 0.547, 14.78], [10.06, 7.42, 6.505], [2.42, 7.739, 7.643], [3.599, 8.02, 9.947], [0.839, 0.013, 18.282], [0.591, 3.342, 9.766], [6.972, 3.233, 11.225], [6.4, 3.985, 7.051], [10.071, 0.528, 19.173], [7.138, 8.505, 15.49], [7.139, 1.852, 12.153], [7.18, 6.887, 6.199], [9.618, 8.591, 7.557], [7.059, 5.836, 16.36], [2.889, 2.609, 8.568], [0.558, 9.32, 9.892], [0.755, 3.642, 11.376], [7.809, 3.602, 9.762], [6.654, 5.325, 6.109], [10.193, 4.69, 12.044], [2.307, 5.9, 5.848], [6.117, 7.909, 5.468], [3.668, 4.802, 11.499], [0.992, 3.598, 7.042], [4.356, 4.39, 10.1], [8.722, 7.001, 5.639], [9.705, 7.198, 11.081], [6.251, 1.048, 8.615], [8.091, 9.01, 7.922], [3.516, 2.566, 14.826], [3.432, 8.661, 8.494], [2.195, 0.596, 10.883], [8.646, 8.033, 15.914], [0.709, 1.144, 8.489], [4.297, 3.766, 12.592], [4.889, 4.062, 7.621], [9.11, 5.728, 11.444], [2.571, 5.163, 8.322], [4.986, 8.916, 6.093], [7.777, 5.853, 12.41], [1.56, 0.09, 9.492], [6.153, 1.596, 13.479], [0.806, 8.001, 5.601], [0.138, 6.085, 7.266], [6.625, 2.439, 6.47], [8.664, 1.642, 12.604], [8.38, 2.053, 9.532], [5.576, 4.5, 14.672], [0.765, 2.36, 12.398], [8.632, 4.932, 10.137], [3.284, 7.826, 11.527], [2.778, 10.134, 8.486], [0.257, 8.449, 11.235], [1.266, 2.675, 8.376], [3.678, 4.028, 8.688], [6.469, 0.862, 6.99], [3.902, 6.345, 11.906], [4.09, 3.942, 14.188], [4.622, 10.281, 14.748], [7.447, 4.266, 8.251], [7.717, 10.283, 6.934], [4.834, 8.659, 7.699], [3.55, 8.438, 5.406], [7.416, 0.706, 9.673], [1.484, 5.181, 7.096], [7.299, 7.582, 7.684], [2.119, 4.478, 11.444], [8.021, 9.721, 9.389], [9.822, 0.48, 14.816], [5.354, 0.035, 6.066], [1.65, 7.804, 11.782], [2.321, 7.546, 6.029], [7.728, 8.06, 20.823], [0.599, 9.182, 17.386], [3.736, 4.492, 24.542], [6.182, 7.986, 24.59], [7.722, 9.706, 18.707], [6.501, 6.234, 22.778], [7.618, 0.986, 23.058], [5.498, 6.317, 18.791], [3.781, 6.231, 22.582], [1.884, 4.208, 16.819], [2.519, 7.915, 20.888], [9.035, 9.734, 22.581], [7.619, 4.485, 23.064], [8.989, 7.986, 24.539], [3.735, 0.987, 24.533], [2.37, 7.983, 23.06], [6.177, 0.982, 24.583], [1.538, 4.619, 19.011], [5.43, 1.911, 19.464], [6.78, 4.122, 18.413], [8.873, 9.914, 20.394], [7.997, 1.995, 18.48], [8.983, 0.988, 24.534], [6.738, 0.64, 11.142], [1.382, 7.732, 19.115], [10.283, 6.234, 24.167], [7.722, 1.069, 20.914], [2.37, 4.485, 23.064], [5.035, 9.732, 24.162], [6.5, 2.736, 22.776], [1.255, 9.735, 22.78], [6.412, 0.7, 18.158], [10.186, 8.342, 20.088], [6.18, 4.481, 24.594], [0.914, 1.411, 17.337], [9.029, 2.739, 22.582], [5.032, 6.233, 24.17], [2.367, 0.986, 23.062], [3.78, 2.742, 22.583], [9.08, 6.414, 20.397], [7.622, 7.984, 23.063], [3.806, 2.722, 20.474], [1.251, 6.234, 22.773], [2.652, 2.838, 18.846], [2.887, 5.058, 14.419], [8.397, 6.685, 18.517], [7.018, 3.116, 20.134], [8.987, 4.492, 24.54], [3.783, 9.732, 22.577], [1.25, 2.735, 22.772], [1.885, 9.923, 19.361], [5.075, 7.916, 20.656], [0.437, 5.913, 20.13], [7.98, 4.687, 20.888], [3.002, 2.376, 16.821], [8.766, 5.286, 14.774], [10.282, 9.733, 24.169], [4.209, 6.054, 20.518], [0.932, 7.982, 24.59], [0.926, 0.986, 24.591], [5.032, 2.734, 24.168], [5.251, 4.238, 20.642], [0.93, 4.482, 24.59], [10.415, 3.306, 19.414], [3.739, 7.985, 24.532], [3.661, 9.561, 20.397], [10.281, 2.735, 24.166], [6.448, 8.081, 19.149], [4.585, 3.492, 17.117], [9.283, 6.135, 16.647], [6.506, 9.733, 22.77], [9.029, 6.236, 22.581], [5.639, 5.058, 17.305], [6.54, 7.434, 14.395], [3.94, 8.993, 12.365], [2.218, 5.93, 15.955], [10.097, 9.466, 12.368], [0.737, 6.277, 17.691], [2.87, 6.101, 19.052], [5.229, 9.814, 19.072], [3.082, 0.934, 20.99], [7.114, 5.665, 14.184], [2.628, 4.417, 20.902], [6.234, 1.2, 16.266], [3.309, 8.4, 18.117], [3.429, 0.38, 17.032], [5.993, 8.654, 16.736], [7.225, 9.915, 14.705], [1.56, 10.473, 13.821], [3.342, 0.438, 12.773], [2.63, 8.226, 15.544], [3.915, 9.115, 16.535], [10.352, 0.763, 13.121], [0.441, 8.954, 15.172], [0.5, 6.692, 15.31], [3.977, 6.152, 16.577], [9.506, 4.002, 17.0], [9.762, 2.482, 17.982]]}, "structure_after_r2SCAN": {"cell_angstrom": [10.5, 10.5, 30.0], "elements": "Si Si O O Si O O Si O Si Si Si O O O O Si Si O O O O Si O O O O O Si O Si O O O O O Si O Si O Si O O O O O O O O O Si O Si Si Si Si O Si O O O O O Si Si O O O O O O Si O O O O O O Hf O O O O O Hf O O Hf O Hf O O Hf O O O Hf Hf O Hf Hf O O Hf O O O O Hf Hf O Hf Hf Hf O O O O Hf O O O O O O O Hf O Hf Hf O O Hf O O O O Hf Hf Hf O Hf O O Nb O O Nb O O O O O Nb O O O O O O O Y O Nb Nb Y O O O Nb", "tags": "10011110111001011101001010100101101010011100011111101000111000010011101011221221211222222111112112122221121222212121111222111111212221212121112211111111111111111111111111", "positions_angstrom": [[6.529, 1.096, 14.698], [10.06, 7.42, 6.505], [2.42, 7.739, 7.643], [3.664, 8.049, 9.926], [1.484, 0.759, 18.142], [0.707, 3.39, 9.787], [7.281, 3.455, 11.125], [6.4, 3.985, 7.051], [10.703, 1.31, 18.991], [7.706, 9.089, 15.348], [7.534, 2.109, 12.037], [7.18, 6.887, 6.199], [9.618, 8.591, 7.557], [7.649, 6.393, 16.179], [2.889, 2.609, 8.568], [0.65, 9.343, 9.916], [0.973, 3.851, 11.339], [8.036, 3.703, 9.659], [6.654, 5.325, 6.109], [10.307, 4.778, 11.984], [2.307, 5.9, 5.848], [6.117, 7.909, 5.468], [3.845, 4.981, 11.442], [0.992, 3.598, 7.042], [4.426, 4.388, 10.063], [8.722, 7.001, 5.639], [9.945, 7.3, 11.076], [6.251, 1.048, 8.615], [8.091, 9.01, 7.922], [4.067, 3.172, 14.921], [3.432, 8.661, 8.494], [2.18, 0.696, 10.875], [9.217, 8.663, 15.784], [0.709, 1.144, 8.489], [4.515, 4.032, 12.57], [4.889, 4.062, 7.621], [9.303, 5.831, 11.288], [2.571, 5.163, 8.322], [4.986, 8.916, 6.093], [7.947, 6.032, 12.193], [1.584, 0.122, 9.484], [6.685, 2.133, 13.436], [0.806, 8.001, 5.601], [0.138, 6.085, 7.266], [6.625, 2.439, 6.47], [9.095, 1.806, 12.276], [8.475, 2.107, 9.382], [6.037, 5.072, 14.498], [1.198, 2.653, 12.409], [8.928, 5.038, 9.929], [3.487, 7.943, 11.52], [2.778, 10.134, 8.486], [0.474, 8.539, 11.318], [1.266, 2.675, 8.376], [3.678, 4.028, 8.688], [6.469, 0.862, 6.99], [4.19, 6.502, 11.832], [4.552, 4.482, 14.126], [5.129, 10.777, 14.597], [7.447, 4.266, 8.251], [7.717, 10.283, 6.934], [4.834, 8.659, 7.699], [3.55, 8.438, 5.406], [7.488, 0.786, 9.626], [1.484, 5.181, 7.096], [7.299, 7.582, 7.684], [2.263, 4.807, 11.365], [8.033, 9.762, 9.381], [10.305, 0.95, 14.639], [5.354, 0.035, 6.066], [1.884, 7.92, 11.851], [2.321, 7.546, 6.029], [8.407, 8.874, 20.671], [1.234, 9.895, 17.305], [4.485, 5.34, 24.403], [6.93, 8.834, 24.45], [8.376, 10.489, 18.555], [7.25, 7.082, 22.638], [8.366, 1.834, 22.918], [6.149, 7.081, 18.662], [4.529, 7.079, 22.442], [2.526, 4.894, 16.818], [3.22, 8.725, 20.75], [9.783, 10.582, 22.441], [8.367, 5.333, 22.924], [9.737, 8.834, 24.399], [4.484, 1.835, 24.393], [3.118, 8.831, 22.92], [6.925, 1.83, 24.443], [2.196, 5.381, 18.952], [6.137, 2.69, 19.421], [7.467, 4.905, 18.322], [9.536, 10.704, 20.248], [8.657, 2.782, 18.307], [9.731, 1.836, 24.395], [6.914, 0.875, 11.149], [2.036, 8.494, 18.994], [11.031, 7.082, 24.027], [8.449, 1.885, 20.77], [3.118, 5.333, 22.924], [5.783, 10.58, 24.022], [7.248, 3.584, 22.636], [2.003, 10.583, 22.64], [7.082, 1.497, 18.068], [10.858, 9.142, 19.966], [6.929, 5.329, 24.454], [1.559, 2.142, 17.18], [9.777, 3.587, 22.442], [5.78, 7.08, 24.03], [3.115, 1.834, 22.922], [4.528, 3.59, 22.444], [9.746, 7.23, 20.251], [8.37, 8.832, 22.924], [4.516, 3.533, 20.36], [1.999, 7.081, 22.633], [3.236, 3.553, 18.841], [3.392, 5.636, 14.374], [9.032, 7.425, 18.37], [7.719, 3.939, 20.026], [9.735, 5.34, 24.4], [4.531, 10.58, 22.438], [1.998, 3.582, 22.633], [2.538, 10.745, 19.241], [5.767, 8.737, 20.487], [1.112, 6.73, 20.024], [8.678, 5.519, 20.77], [3.611, 3.032, 16.844], [9.312, 6.059, 14.503], [11.03, 10.581, 24.029], [4.884, 6.878, 20.37], [1.68, 8.83, 24.45], [1.674, 1.834, 24.451], [5.78, 3.582, 24.029], [5.95, 5.069, 20.518], [1.678, 5.33, 24.45], [10.993, 4.142, 19.222], [4.487, 8.833, 24.392], [4.338, 10.372, 20.226], [11.029, 3.583, 24.027], [7.11, 8.853, 18.965], [5.223, 4.17, 17.172], [9.862, 6.759, 16.472], [7.254, 10.581, 22.63], [9.777, 7.084, 22.441], [6.232, 5.762, 17.227], [7.137, 8.042, 14.212], [4.203, 9.148, 12.259], [2.801, 6.597, 15.888], [10.441, 9.596, 12.464], [1.377, 6.999, 17.573], [3.525, 6.867, 18.912], [5.882, 10.611, 18.879], [3.797, 1.744, 20.861], [7.589, 6.234, 14.033], [3.34, 5.251, 20.788], [6.688, 1.782, 16.166], [3.983, 9.144, 18.094], [3.958, 0.999, 16.869], [6.592, 9.206, 16.609], [7.743, 10.518, 14.605], [2.021, 10.793, 13.686], [3.717, 0.627, 12.549], [3.167, 8.795, 15.532], [4.492, 9.739, 16.432], [10.778, 1.024, 12.925], [0.954, 9.484, 15.107], [1.055, 7.254, 15.196], [4.607, 6.822, 16.443], [10.116, 4.691, 16.729], [10.415, 3.241, 17.802]]}, "run_times": ["melt and quench of 2 cells with the learned potential PET-MAD, 64 runs (170 atoms): 3,307 to 7,091 s each on 4 vCPUs (AMD EPYC, Intel Xeon).", "r²SCAN relaxation, 127 runs (170 atoms): 112 to 1,051 s each on 16 vCPUs (AMD EPYC, Intel Xeon).", "HSE06 single point, 4 runs (170 atoms): 429 to 949 s each on 16 vCPUs (AMD EPYC, Intel Xeon)."]}